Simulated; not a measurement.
{"formula": "Pd2SnAs", "space_group": "P2_1/c", "property": "plasma frequency and Fermi velocity", "method": {"name": "r²SCAN", "program": "The DFT code and BoltzTraP2 26.3.1", "known_error": "In our tests on 28 metals, its plasma frequencies missed the measured ones by 13% in the median and were mostly too high, most of all in the magnets Fe and FeSn, at 1.7 and 2.6 times the measured."}, "notes": ["BoltzTraP2 interpolated the bands from 4100 irreducible k-points. The sums over the Fermi surface are at 300 K, without spin–orbit coupling. The plasma frequency is Drude's, unscreened. All electrons are taken to have one mean free path λ, which isn't calculated. Correlations that make electrons heavier are left out."], "structure": {"cell": {"a": 7.801, "b": 6.584, "c": 5.732, "beta": 89.99}, "sites": [["Pd", "4e", 0.1087, 0.204, 0.4954], ["Pd", "4e", 0.3508, 0.7206, 0.0108], ["Sn", "4e", 0.3793, 0.0992, 0.2161], ["As", "4e", 0.1232, 0.571, 0.2971]], "relaxed_in": "r²SCAN", "starting_structure": "a calculated one from the Alexandria database"}, "values": {"plasma_frequency_eV": 4.42, "rms_fermi_velocity_1e5_m_per_s": 5.98, "resistivity_times_mean_free_path_1e-16_ohm_m2": 15.8, "lowest_plasma_frequency_eV": 4.17, "highest_plasma_frequency_eV": 4.75, "resistivity_times_mean_free_path_along_best_axis_1e-16_ohm_m2": 13.8, "resistivity_times_mean_free_path_along_worst_axis_1e-16_ohm_m2": 17.8}, "ground_state": {"method": "r²SCAN", "program": "dft", "energy_above_hull_meV_per_atom": 47, "magnetic_order": "none"}, "notes_on_the_results": {"notes": ["The plasma frequency is 4.75 eV along b, 4.32 at 8° from the normal to the bc plane and 4.17 at 8° from c, with a root mean square of 4.42. On their own k-mesh, these sums have 0.39 states per eV and atom at the Fermi level.", "The resistivity times λ is 13.8 × 10⁻¹⁶ Ω m² along b, 16.4 at 12° from the normal to the bc plane and 17.8 at 12° from c, with a harmonic mean of 15.8."]}, "run_times": {"this_property": ["r²SCAN single point with band energies, 14 runs (16 atoms, 144 k-points): from 14 s (bands at 74 k-points) to 2.3 min (bands at 728 k-points) on 16 vCPUs, summing to 13 min.", "BoltzTraP2, band interpolation and Boltzmann transport, 4 runs (16 atoms, 8 bands): from 3 s (74 irreducible k-points) to 10 s (1,456 irreducible k-points) on 4 vCPUs (Intel Xeon), summing to 22 s.", "BoltzTraP2, band interpolation and Boltzmann transport (16 atoms, 8 bands, 4,100 irreducible k-points): 44 s on 32 vCPUs (Intel Xeon).", "Together these used 3.8 vCPU-hours."]}}